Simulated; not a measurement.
{"formula": "CaIn2O4", "space_group": "Pnma", "property": "lattice thermal conductivity", "of": {"temperature_K": 300}, "method": {"name": "the phonons' Boltzmann equation with three-phonon, four-phonon and isotope scattering, and wave-like tunnelling between branches, on forces from r²SCAN", "program": "The DFT code, phono3py 4.13 and FourPhonon 1.3, with our own scripts for the force constants", "known_error": "In our test of r²SCAN near 300 K on 44 crystals that are bonded in three dimensions, it lay typically 13% above single crystals' measured values and 50% above polycrystals', and one in ten was off by a factor of 2."}, "notes": ["The crystal is taken as perfectly ordered, and any mixing of its elements on one kind of site, as in a solid solution, would usually lower the conductivity, and greatly if their masses differ widely.", "The conductivity is a mean over directions, for the perfect lattice as it is at 0 K, whether or not that survives to this temperature.", "The force constants were fitted to the forces in 50 randomly displaced supercells, with Born charges found by perturbation theory with r²SCAN.", "The strongest bonds set the cubic forces' share, which says little of a loosely held atom.", "The carriers' medians are weighted by the heat that each mode carries, and that of the free path needn't be the product of the other two. These medians follow whichever modes still carry the heat, so more scattering can raise them.", "The carriers' speed along a direction is only its part that way, and the figures that name no direction are of the mean.", "Branches are counted from the lowest at each wavevector.", "The phonons' mesh has 195 wavevectors, and a listed mode's share of the heat is that of all its equivalent wavevectors together. The modes nearest Γ also stand for the longer waves that the mesh misses, so their shares, and those of the lowest frequencies, depend on the mesh. The four-phonon rates are sampled at random, so the lifetime and share of a mode that is scattered mostly that way can be far off.", "Tunnelling between branches is in the conductivity, and is left out of the shares of the heat and of the medians.", "An element's sites are numbered in the order in which the structure lists them.", "Wavevectors q are in the reciprocal axes of the conventional cell.", "The remaining notes are on the crystal's structure and ground state.", "The gap in r²SCAN is typically 20 to 30% too narrow, by our tests."], "structure": {"cell": {"a": 9.659, "b": 3.22, "c": 11.322}, "sites": [["Ca", "4c", 0.2446, 0.25, 0.1522], ["In", "4c", 0.0692, 0.25, 0.3867], ["In", "4c", 0.0837, 0.25, 0.8943], ["O", "4c", 0.0874, 0.25, 0.5747], ["O", "4c", 0.2935, 0.25, 0.8226], ["O", "4c", 0.3742, 0.25, 0.5267], ["O", "4c", 0.4738, 0.25, 0.2827]], "relaxed_in": "r²SCAN", "starting_structure": "a calculated one from the Open Quantum Materials Database"}, "values": {"conductivity_W_per_m_K": 3.4, "conductivity_by_axis_W_per_m_K": {"a": 2.3, "b": 5.6, "c": 2.4}, "isotopically_pure_conductivity_W_per_m_K": 3.4, "conductivity_in_100_nm_grains_W_per_m_K": 2.7, "conductivity_by_axis_within_one_100_nm_grain_W_per_m_K": {"a": 1.8, "b": 4.5, "c": 1.9}, "frequency_below_which_heat_is_carried_in_100_nm_grains_cm-1": {"50%": 90, "90%": 244}, "percent_of_heat_by_the_lowest_three_branches_in_100_nm_grains": 41, "lattice_thermal_diffusivity_mm2_per_s": 1.3, "isochoric_heat_capacity_MJ_per_m3_K": 2.69, "heat_carriers": {"median_free_path_nm": 13, "median_speed_km_per_s": 3.0, "median_lifetime_ps": 4.3, "percent_of_heat_capacity_that_carries_half_the_heat": 0.98}, "heat_carriers_along_the_best_direction": {"median_speed_km_per_s": 2.3, "median_lifetime_ps": 2.6, "percent_of_heat_capacity_that_carries_half_the_heat": 1.6}, "heat_carriers_along_the_worst_direction": {"median_speed_km_per_s": 2.2, "median_lifetime_ps": 6.4, "percent_of_heat_capacity_that_carries_half_the_heat": 0.28}, "frequency_below_which_heat_is_carried_cm-1": {"50%": 70, "90%": 215}, "percent_of_heat_by_frequency_cm-1": {"0 to 50": 28, "50 to 100": 36, "100 to 150": 15, "150 to 200": 8, "200 to 250": 7, "250 to 300": 2, "over 300": 5}, "percent_of_heat_by_branch": {"1": 17, "2": 22, "3": 13, "4": 2, "5": 5, "6": 3, "7 to 84": 38}, "modes_that_carry_the_most_heat": [{"branch": 3, "at": "q = (0, 1/13, 0)", "equivalent_wavevectors": 2, "frequency_cm-1": 55, "speed_km_per_s": 6.6, "lifetime_ps": 22, "percent_of_heat": 6.8}, {"branch": 2, "at": "q = (1/5, 1/13, 1/3)", "equivalent_wavevectors": 8, "frequency_cm-1": 52, "speed_km_per_s": 3.5, "lifetime_ps": 12, "percent_of_heat": 3.5}, {"branch": 2, "at": "q = (0, 1/13, 1/3)", "equivalent_wavevectors": 4, "frequency_cm-1": 47, "speed_km_per_s": 3.5, "lifetime_ps": 19, "percent_of_heat": 3.3}, {"branch": 2, "at": "q = (0, 1/13, 0)", "equivalent_wavevectors": 2, "frequency_cm-1": 26, "speed_km_per_s": 3.3, "lifetime_ps": 31, "percent_of_heat": 2.5}, {"branch": 1, "at": "q = (1/5, 0, 0)", "equivalent_wavevectors": 2, "frequency_cm-1": 20, "speed_km_per_s": 2.9, "lifetime_ps": 48, "percent_of_heat": 2.4}, {"branch": 5, "at": "q = (1/5, 0, 1/3)", "equivalent_wavevectors": 4, "frequency_cm-1": 73, "speed_km_per_s": 5.3, "lifetime_ps": 5.6, "percent_of_heat": 2.3}, {"branch": 1, "at": "q = (1/5, 0, 1/3)", "equivalent_wavevectors": 4, "frequency_cm-1": 38, "speed_km_per_s": 3.0, "lifetime_ps": 16, "percent_of_heat": 2.1}, {"branch": 1, "at": "q = (0, 1/13, 0)", "equivalent_wavevectors": 2, "frequency_cm-1": 24, "speed_km_per_s": 3.0, "lifetime_ps": 32, "percent_of_heat": 2.1}], "heat_capacity_weighted_anharmonic_linewidth_percent_of_frequency": 3.4, "cubic_forces_at_classical_thermal_displacements_percent_of_harmonic": 16, "four_phonon_percent_of_heat_carrying_phonons_scattering": 20, "tunnelling_percent_of_conductivity": 15}, "ground_state": {"method": "r²SCAN", "program": "dft", "energy_above_hull_meV_per_atom": 0, "magnetic_order": "none"}, "notes_on_the_results": {"notes": ["The conductivity would be 33% higher without four-phonon scattering, and 1% lower in the relaxation-time approximation.", "Our own correction for the longest sound waves, which phono3py's mesh samples poorly, gives 14% of the conductivity.", "The grains' walls are taken to scatter every phonon. The conductivity in grains includes 0.50 W/(m K) of tunnelling, which was calculated again with the walls' scattering added to the modes' widths. The values by axis within one grain include tunnelling.", "Tunnelling isn't calculated again for the mean values without four-phonon scattering and with one isotope of each element, but is held at 0.50 W/(m K).", "By the fitted force constants, the lowest optical mode at Γ is 63 cm⁻¹, with 56% of its kinetic energy on In (31% on In2 and 25% on In1) and 37% on O (24% on O4); and the lowest mode of the waves that double the cell, at q = (0, 0, 1/2), is 46 cm⁻¹, moving the atoms mostly along a, with 71% of its kinetic energy on In (36% on In1 and 35% on In2), 18% on O and 11% on Ca. A mode can be low because its atoms are heavy, so these shares needn't show which atom is held most loosely.", "A separate calculation of its harmonic spectrum, by frozen waves, found no imaginary mode at its own wavevectors."]}, "run_times": {"this_property": ["Drawing of randomly displaced supercells: 3 s on 4 vCPUs (AMD EPYC).", "r²SCAN single point, 54 runs: from 6 s (112 atoms, 2 k-points) to 39 s (140 atoms, 4 k-points) on 16 vCPUs, summing to 16 min.", "r²SCAN DFPT permittivity and Born charges with their ground state (28 atoms, 60 k-points, further k-points of its own for the field's response): 37 s on 16 vCPUs (Intel Xeon).", "phono3py and FourPhonon, phonon Boltzmann transport with three-phonon scattering and randomly sampled four-phonon processes, after a fit of force constants to given forces (28 atoms, 195 three-phonon q-points): 7.8 min on 16 vCPUs (Intel Xeon).", "Together these used 6.6 vCPU-hours."]}}